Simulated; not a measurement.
{"formula": "Ru2MoGe", "space_group": "P4/mmm", "property": "optical response and colour of a metal", "method": {"name": "r²SCAN", "program": "dft", "known_error": "In our tests on 21 metals, its reflectance near 633 nm missed the measured one by 4 percentage points in the median, but by 19 to 28 in copper, TiN and AuAl₂, and in an earlier test by 38 in VN."}, "notes": ["The spectrum is that of independent particles, without local fields or spin–orbit coupling. The free electrons' damping isn't calculated, but taken as 0.1 eV. The transitions between bands are smeared by 0.1 eV, and their lifetimes, which would smooth peaks and dips, are left out.", "A reflectance is a flat surface's at normal incidence, and the colour is that of its mirror reflection in daylight. They and ε are means over polarisations. The film is free-standing and has that mean ε, and the sunlight is AM1.5G. The sphere is far smaller than the wavelength, and a value for a range is a mean over photon energy. The dip is the lowest clear local minimum from 390 to 750 nm, and its place is only rough.", "The lowest plasmon is taken as the first energy at which ε₁ rises through zero with an ε₂ under 2, or under 5 if that zero is sharp."], "values": {"unscreened_plasma_energy_of_free_electrons_eV": 6.18, "least_unscreened_plasma_energy_over_polarisations_eV": 4.42, "polarisation_of_plasmon_and_onset": "across c", "lowest_plasmon_eV": null, "interband_onset_eV": null, "reflectance_percent": {"450 nm": 56, "550 nm": 58, "633 nm": 62, "650 nm": 63}, "permittivity_at_633_nm": {"ε1": 0.67, "ε2": 35}, "dip_in_reflectance": {"wavelength_nm": 430, "reflectance_percent": 55}, "interband_ε2": {"0.5 eV": 21, "0.75 eV": 25, "1 eV": 25, "1.25 eV": 23, "1.5 eV": 32, "2 eV": 33, "3 eV": 27, "5 eV": 9.9}, "colour_CIELAB": {"L*": 81, "a*": 2, "b*": 3, "C*": 3}, "sunlight_absorbed_by_an_opaque_piece_percent": 39, "daylight_through_a_10_nm_film_percent": 15, "width_of_hyperbolic_range_eV": 0.0, "absorption_of_a_small_sphere_in_water_um2_per_um3": {"400 to 700 nm": 8.9, "700 to 1350 nm": 3.7}, "mean_interband_ε2_from_800_to_2500_nm": 25}, "structure": {"cell": {"a": 2.908, "c": 6.626}, "sites": [["Ru", "2g", 0, 0, 0.2732], ["Mo", "1c", 0.5, 0.5, 0], ["Ge", "1d", 0.5, 0.5, 0.5]], "relaxed_in": "r²SCAN", "starting_structure": "a calculated one from the Alexandria database"}, "ground_state": {"method": "r²SCAN", "program": "dft", "energy_above_hull_meV_per_atom": 69, "magnetic_order": "none"}, "notes_on_the_results": {"notes": ["The free electrons' plasma energy is 6.18 eV (6.9 across c and 4.4 along c). The plasmon is given for light polarised across c, where the crystal conducts best. That polarisation's ε₁ first rises through zero at 1.21 eV, but with an ε₂ of 25 that is too damped to count as a plasmon. That polarisation has no plasmon up to 24 eV.", "Up to 8 eV, the mean ε₂ of the transitions between bands has local peaks of 28 at 0.9 eV and 41 at 1.8 eV. For light polarised across c, the ε₂ of the transitions between bands is already over 1 at 0.3 eV, the lowest energy that is looked at, so no onset is given.", "At 633 nm, by axis, ε is −1.7 + 34i across c and 5.4 + 35i along c. Depending on the polarisation, it reflects 63% across c and 60% along c, a contrast of 3 points.", "The absorption of a small sphere of it in water has no strong, clear peak between 0.5 and 5 eV, but rises to 52 μm² per μm³ by 5 eV. The sphere's plasmon needs ε₁ near −3.5 and a small ε₂.", "From 0.73 eV to 1.21 eV, ε₁ is negative for one polarisation and positive for another, and that is the widest of several such stretches. But to count as hyperbolic it has to be larger in size than ε₂ in both, and no such range is 0.05 eV wide. Within that stretch it comes nearest at 1.04 eV, where ε is −14 + 27i across c and 13 + 26i along c."]}, "run_times": {"this_property": ["r²SCAN single point with independent-particle optics (4 atoms, 1,024 k-points, 65 bands, k·p interpolation between the k-points): 29 s on 4 vCPUs (AMD EPYC)."]}}